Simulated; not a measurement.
{"formula": "Y4Mg3Zn", "space_group": "P4/mmm", "property": "Bader charges", "method": {"name": "r²SCAN, with Bader's analysis of the density", "program": "our DFT code", "known_error": "In our tests on over 100 crystals, our DFT code's and VASP's mean charges of an element differed by 0.01 e in the median, and by about 0.3 e at most, in perchlorates, where our DFT code's match a calculation with all the electrons."}, "notes": ["Sites are numbered by element in the order of the structure's list, and are given only where an element's atoms differ by 0.05 e or more.", "A Bader charge is not an oxidation state: in a salt it's usually smaller, and in an alloy it also counts how the atoms share the space.", "Our own script averages the atoms' charges, and gives any maximum of the density on a bond between two like atoms of a non-metal or metalloid to those atoms.", "Electrons between the atoms, as in an electride, count as an atom's unless the density has a maximum there."], "caution": "The crystal's structure or ground state is in some doubt; see the notes after the results.", "values": {"mean_charges_e": {"Y": 1.12, "Mg": -0.88, "Zn": -1.82}, "charges_of_unlike_sites_e": {"Y1": 0.98, "Y2": 1.26, "Mg1": -0.92, "Mg2": -0.87}, "mean_basin_volumes_Å3": {"Y": 22.2, "Mg": 30.2, "Zn": 31.8}}, "structure": {"cell": {"a": 3.707, "c": 15.368}, "sites": [["Y", "2g", 0, 0, 0.1304], ["Y", "2g", 0, 0, 0.3901], ["Mg", "1c", 0.5, 0.5, 0], ["Mg", "2h", 0.5, 0.5, 0.2577], ["Zn", "1d", 0.5, 0.5, 0.5]], "relaxed_in": "r²SCAN", "starting_structure": "a calculated one from the Alexandria database"}, "ground_state": {"method": "r²SCAN", "program": "our DFT code", "energy_above_hull_meV_per_atom": 5, "magnetic_order": "ferromagnetic", "kind_of_order_is_decided_in_this_method": false}, "notes_on_the_results": {"notes": ["The remaining notes are on the crystal's structure and ground state.", "The magnetic order is undecided, since a rougher run with opposed spins, which are slight within the atomic spheres, ended near or below parallel spins and wasn't followed up. DFT often gives a metal weak moments that the real one lacks, so this one's may not be real."]}, "run_times": {"this_property": ["Our DFT code, r²SCAN single point with Bader charges (8 atoms, 400 k-points, spin-polarised): 98 s on 4 vCPUs (AMD EPYC)."]}}